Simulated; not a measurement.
{"formula": "ZrO2", "space_group": "C2/m", "property": "band gap", "method": {"name": "HSE06, without phonons or spin–orbit coupling, but for the values that name the coupling", "program": "dft"}, "notes": ["HSE06's band edges were sought on its k-mesh, at points where the ground state's bands lie at or near their edges, and where its own levels pointed to a narrower gap. So a place that symmetry doesn't fix is usually taken from those bands, and is only rough.", "Coordinates of k are in the reciprocal axes of the conventional cell."], "values": {"band_gap_eV": 6.03, "gap_type": "indirect", "valence_top_at": "near k = (0.99, 0.25, −0.45)", "conduction_bottom_at": "near k = (0.16, 0, 0.26)", "least_direct_gap_eV": 6.29, "least_direct_gap_at": "near k = (0.33, 0, 0)", "band_gap_with_spin_orbit_eV": 6.03}, "measured": ["Measured on ZrO2 (phase not stated): band gap 5.8 eV (gate oxide).", "Measured on ZrO2 (phase not stated): band gap 5.7 eV (approximate).", "Measured on ZrO2 (monoclinic, P21/c): smallest direct gap 5.3 eV (electron energy loss spectroscopy)."], "structure": {"cell": {"a": 13.262, "b": 3.986, "c": 7.058, "beta": 107.15}, "sites": [["Zr", "4i", 0.101, 0, 0.2117], ["Zr", "4i", 0.1925, 0, 0.7875], ["O", "4i", 0.0589, 0, 0.8781], ["O", "4i", 0.1295, 0, 0.5044], ["O", "4i", 0.2604, 0, 0.146], ["O", "4i", 0.3559, 0, 0.7902]], "relaxed_in": "r²SCAN", "starting_structure": "a calculated one from the Alexandria database"}, "ground_state": {"method": "r²SCAN", "program": "dft", "energy_above_hull_meV_per_atom": 91, "band_gap_eV": 4.95, "magnetic_order": "none"}, "notes_on_the_results": {"notes": ["Spin–orbit coupling doesn't change the gap in r²SCAN on this structure, and so is taken not to change HSE06's.", "The remaining notes are on the crystal's structure and ground state.", "The crystal lies 91 meV per atom above another structure of this formula, a measured one (COD 2300296) in space group P2_1/c."], "on_the_method": {"known_error": "In our tests on 19 crystals other than halides to which it gave over 6 eV, HSE06 missed the measured gap, mostly an edge of absorption, by 0.65 eV on average, and was usually too narrow."}}, "run_times": {"this_property": ["HSE06 single point with band energies (12 atoms, 36 k-points, bands at 11 k-points): 12 s on 16 vCPUs (Intel Xeon).", "r²SCAN+SOC single point with band energies (12 atoms, 60 k-points, with a search for the band edges over many further k-points): 7 s on 16 vCPUs (AMD EPYC).", "Together these used 5.1 vCPU-minutes.", "Of these, the runs added for a study of the band edges with spin–orbit coupling (methods run: r²SCAN+SOC) used 1.9 vCPU-minutes.", "A calculation may also rest on runs that weren't added for it."]}}